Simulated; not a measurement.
{"material": "amorphous Hf₄₆Zr₂₉Ba₂₅ oxide", "nominal_atomic_percent": {"Ba": 9.09, "Hf": 16.73, "O": 63.64, "Zr": 10.55}, "how_its_cells_were_made": "The learned potential PET-MAD-S 1.6 cooled 6 melts of about 100 atoms (starting temperature 4500 K) at 99 K/ps, with its pressure corrected to DFT's, to 45% of their starting temperature, and then to 300 K in a few ps. VASP, in r²SCAN+rVV10 without spin, then relaxed each glass's atoms and volume at 0 K. Springs kept the hot anions from pairing. So fast a quench leaves more disorder than a real glass has, and the composition may really crystallise or unmix.", "cell": "Number 4 of 6. One cell's values scatter about the glass's.", "atoms_in_the_cell": {"Ba": 9, "Hf": 17, "O": 63, "Zr": 10}, "structure": {"method": "A learned potential's quench, last relaxed in r²SCAN+rVV10 by our DFT code.", "cubic_cell_side_angstrom": 11.354, "positions_angstrom": {"Ba": [[7.18, 11.15, 11.12], [8.02, 0.6, 3.7], [5.4, 3.7, 1.7], [2.64, 7.88, 6.11], [1.1, 5.35, 1.02], [0.4, 10.84, 4.82], [10.47, 6.12, 8.41], [9.44, 9.79, 8.33], [1.03, 3.47, 5.9]], "Hf": [[6.02, 9.7, 5.5], [9.69, 2.87, 11.32], [3.2, 0.76, 7.8], [10.83, 11.29, 0.97], [7.14, 3.91, 9.93], [2.55, 1.37, 2.34], [4.62, 10.42, 2.83], [8.71, 5.58, 2.24], [3.29, 11.26, 10.93], [1.85, 8.98, 2.19], [7.23, 7.08, 10.99], [6.48, 6.77, 7.76], [9.87, 8.42, 0.84], [0.86, 2.14, 9.57], [3.78, 4.47, 8.97], [9.19, 2.57, 7.76], [6.66, 1.11, 7.2]], "O": [[2.53, 2.91, 8.62], [8.01, 2.14, 5.99], [6.85, 5.51, 6.17], [7.03, 2.95, 8.2], [6.67, 5.62, 2.92], [5.78, 7.74, 0.81], [10.47, 6.8, 2.21], [4.64, 0.1, 9.36], [11.02, 7.33, 10.83], [2.75, 2.81, 3.63], [1.66, 10.48, 0.51], [0.61, 8.5, 8.38], [8.58, 3.56, 3.38], [5.88, 0.47, 5.38], [2.54, 1.05, 5.93], [0.27, 3.68, 10.61], [2.91, 1.76, 0.42], [10.03, 4.23, 1.36], [9.06, 10.36, 1.27], [11.24, 9.54, 2.14], [4.2, 6.4, 4.33], [3.35, 10.14, 7.41], [3.53, 3.77, 5.99], [8.44, 0.75, 8.29], [10.74, 1.21, 10.68], [8.42, 8.56, 10.48], [2.42, 10.78, 3.06], [6.44, 10.07, 3.26], [6.37, 10.45, 7.62], [1.48, 7.73, 3.7], [9.56, 1.58, 1.6], [3.04, 5.92, 10.02], [8.3, 7.59, 7.26], [8.15, 9.89, 5.5], [10.47, 8.32, 5.09], [0.15, 4.5, 3.62], [11.15, 2.13, 7.92], [8.22, 7.4, 1.43], [5.31, 8.25, 6.95], [10.54, 1.69, 4.66], [5.83, 3.41, 4.68], [9.06, 6.03, 4.35], [3.33, 9.17, 10.15], [1.96, 7.76, 0.57], [0.67, 6.05, 6.04], [4.77, 1.84, 7.21], [7.6, 5.12, 0.37], [7.64, 2.42, 11.2], [1.91, 0.38, 9.35], [4.8, 10.94, 0.82], [4.54, 1.12, 3.11], [10.77, 9.9, 10.73], [7.46, 5.85, 9.25], [0.55, 1.3, 2.28], [9.22, 3.69, 9.46], [9.5, 4.22, 6.59], [4.7, 5.61, 7.59], [5.65, 7.72, 9.56], [6.62, 7.87, 4.54], [4.25, 9.53, 4.65], [4.08, 5.91, 1.43], [5.14, 3.95, 10.24], [3.89, 8.61, 2.09]], "Zr": [[5.45, 7.19, 2.93], [1.02, 8.81, 10.24], [4.23, 2.0, 5.05], [4.79, 9.48, 8.6], [8.03, 4.12, 5.23], [3.92, 7.33, 0.05], [8.54, 7.91, 5.28], [10.55, 2.8, 3.06], [11.26, 6.54, 4.28], [4.92, 5.03, 5.52]]}}, "density": {"method": "The volume that VASP's r²SCAN+rVV10 gave after the learned potential's quench.", "known_error": "It was 4% from the measured density (root mean square) in 45 oxide glasses and dense films.", "g_per_cm3": 7.02}, "thermal_conductivity": {"method": "Calculated by the harmonic theory of Allen and Feldman, in r²SCAN+rVV10 without spin, by our plane-wave PAW DFT code. That relaxed the cell's atoms again at its volume, to 0.003 eV/Å, and found its force constants by perturbation theory, at 500 eV and Γ. They were interpolated to 4×4×4 wavevectors, with the long-ranged forces of the Born charges. A mode's diffusivity sums its couplings to the others by the heat flux, and we gave that sum's delta function a Gaussian's standard deviation of 1 meV, which is four spacings of the lower half of the modes. The modes have Bose–Einstein statistics, and the structure is frozen at every temperature. Anharmonicity, the long free paths of sound waves, any electrons' heat and a film's interfaces are left out.", "known_error": "It usually reads low, and it failed its check on films. For about 55 bulk oxide glasses at room temperature, it gave a median 0.8 of the measured value, and 0.65 to 1.1 for eight in ten. About a quarter of those were measured as diffusivities, which we multiplied by our own heat capacities. For 19 oxide and nitride films the median was 0.8 too, but that range was 0.5 to 1.6, and it predicted the changes between one laboratory's films no better than assuming none. In–Zn and In–Ga–Zn oxides read 0.45 to 0.75, and no oxide of Hf or Zr could be checked. Other temperatures are nearly unchecked, and the cold values can be much lower still, as Si₃N₄'s was at 100 K.", "cautions": ["Some of these results are doubtful; see the notes after them."], "at_300_k_w_per_m_k": 0.648, "along_x_y_and_z_at_300_k_w_per_m_k": [0.635, 0.651, 0.658], "by_temperature_w_per_m_k": {"100 K": 0.35, "150 K": 0.462, "200 K": 0.546, "250 K": 0.606, "300 K": 0.648, "400 K": 0.7, "500 K": 0.729, "600 K": 0.746}, "notes_on_the_results": {"cautions": ["In this cell, some interpolated modes away from Γ are imaginary, and are left out."]}}, "dielectric_response": {"method": "Perturbation theory in r²SCAN+rVV10 by our DFT code, on a shifted 2×2×2 mesh, with the ions' part from the harmonic modes at Γ. One soft mode can dominate that part in a cell.", "known_error": "These weren't themselves checked against measurements. In 356 oxide cells both constants were a median 2% above those of a method in VASP, whose static constant erred by about 25% against measured oxides. That one was 1.6 to 1.8 times too high for five of nine films with much La or Zr, and only 0.4 to 0.6 of the four highest measured constants, those of Nb₂O₅, SrTa₂O₆, LaLuO₃ and a bismuth borate.", "electronic_dielectric_constant": 3.98, "static_dielectric_constant": 19.5, "mean_born_charges_e": {"Ba": 2.83, "Hf": 4.64, "O": -2.41, "Zr": 4.76}}, "run_times": ["r²SCAN+rVV10 relaxation, perturbation theory with a field and Allen–Feldman sums in our DFT code (99 atoms): 763 s on 16 vCPUs (AMD EPYC)."]}